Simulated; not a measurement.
{"formula": "Na2LiAsSe4", "space_group": "I-4", "property": "electric field gradients and quadrupole couplings", "method": {"name": "r²SCAN+rVV10", "program": "dft", "known_error": "In our tests on 74 crystals, 83 quadrupole couplings of various elements lay typically 10% from the measured ones, and within 25% four times in five, though small ones can be far off."}, "notes": ["The gradients are for atoms at rest. Vzz is the tensor's principal value of largest size. A coupling is the size of eQVzz/h, for the isotope's tabulated quadrupole moment Q (Stone, IAEA, INDC(NDS)-0833, 2021). A site's number counts its element's sites in the structure's order.", "The remaining notes are on the crystal's structure and ground state.", "The gap in r²SCAN+rVV10 is typically 20 to 30% too narrow, by our tests."], "structure": {"cell": {"a": 7.178, "c": 7.801}, "sites": [["Na", "2a", 0, 0, 0], ["Na", "2c", 0, 0.5, 0.25], ["Li", "2b", 0, 0, 0.5], ["As", "2d", 0, 0.5, 0.75], ["Se", "8g", 0.1715, 0.2925, 0.5838]], "relaxed_in": "r²SCAN+rVV10", "starting_structure": "a calculated one from the Alexandria database"}, "values": {"sites": {"Na1": {"Vzz_1e21_V_per_m2": 1.55, "asymmetry": 0.0, "isotope": "23Na", "quadrupole_coupling_size_MHz": 3.89, "highest_NQR_line_MHz": 1.94}, "Na2": {"Vzz_1e21_V_per_m2": -0.33, "asymmetry": 0.0, "isotope": "23Na", "quadrupole_coupling_size_MHz": 0.832, "highest_NQR_line_MHz": 0.416}, "Li": {"Vzz_1e21_V_per_m2": 0.159, "asymmetry": 0.0, "isotope": "7Li", "quadrupole_coupling_size_MHz": 0.153, "highest_NQR_line_MHz": 0.077}, "As": {"Vzz_1e21_V_per_m2": 0.38, "asymmetry": 0.0, "Vzz_axis": "along c", "isotope": "75As", "quadrupole_coupling_size_MHz": 2.84, "highest_NQR_line_MHz": 1.42}, "Se": {"Vzz_1e21_V_per_m2": 51.5, "asymmetry": 0.01}}}, "ground_state": {"method": "r²SCAN+rVV10", "program": "dft", "energy_above_hull_meV_per_atom": 27, "magnetic_order": "none"}, "notes_on_the_results": {"notes": ["By Löwdin's projections, As's p orbital along the axis of Vzz holds 0.97 electrons, and the two across it 0.95 each on average. These counts move charge from anions to cations, so they compare only between sites with like neighbours, and to about 0.03 electron. In our tests an imbalance of under 0.2 electron followed the gradient poorly."]}, "run_times": {"this_property": ["r²SCAN+rVV10 single point with electric field gradients (8 atoms, 192 k-points): 22 s on 4 vCPUs (Intel Xeon).", "r²SCAN+rVV10 single point (8 atoms, 192 k-points): 30 s on 4 vCPUs (Intel Xeon).", "Together these used 3.5 vCPU-minutes."]}}